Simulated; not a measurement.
{"fragment": "MoO2Br2", "formula": "MoO2Br2", "covered_by": "CO*, 8 in the cell, or 7.2 a nm²", "face": "Mo(321)", "about": "Part of a network of reactions for the thermal atomic layer deposition of Mo on itself. The slab was cut from the crystal at rev-vdW-DF2's lattice (a = 3.149 Å), and is 8.2 Å thick, with its lowest 45% of atoms held. It has narrow (110) terraces, between close-packed steps. In rev-vdW-DF2's tests of this slab with Cl, CO and an adatom, a finer k-mesh than the energies' moved an energy of adsorption by up to 0.02 eV (0.9%), a wider cell (where the site was the same) by 0.010 eV (0.5%), and more held layers by 0.007 eV (0.4%), where the percentages are of those energies' mean size.", "method": "Plane-wave PAW DFT in our DFT code. rev-vdW-DF2 made the structures and vibrations, from starts that learned potentials proposed, and r²SCAN+rVV10, optB88-vdW and RPBE are single points on those structures. optB88-vdW is close kin to rev-vdW-DF2, so their agreement shows little. RPBE has no dispersion, so it binds large fragments too weakly, to the slab and to each other. A star marks what is adsorbed. Energies are electronic, with no zero-point energy unless they say so. PET-MAD ran with D3 dispersion. The slab is Mo66, with its lowest 30 atoms held, in a cell of 1.11 nm² by 25 Å, with a dipole correction. Its k-mesh is 2×2 shifted for structures and 3×3 for energies, which are extrapolated from a Gaussian smearing of 0.2 eV. Each energy had a search for lower electronic states. rev-vdW-DF2's also tested for a magnet, and the other methods have spin only where it found one. In a bond or a structure the slab's atoms are marked (s) and the layer's (l), and z is from the slab's highest atom under the layer alone. Atoms count as bonded within 1.22 times the sum of their covalent radii plus 0.1 Å, and hollows of different stacking aren't told apart. Wavenumbers are with the slab held still, so by the reduced mass the stretch of a bond to one of its atoms is too low, by up to about half where that atom is much the lighter. The layer is held still too, so the stretch of a heavy atom's bond to one of its light atoms can be several times too low. The layer's copies are spectators, and whatever the equation names is added to them. Every structure has that same count, which stay whole on the slab but are arranged anew, and its energy is taken against the layer alone, as its own search arranged it, which needn't be the lowest way. What is added can squeeze the spectators into the rest of a small cell, which can cost more than on a wide face at this coverage. Only a metal atom that is added, bare or in a complex, may bond to spectators, and not if one of its ligands is their like. Any other bond to one counts as another species, and so as another step. Whether such a layer would form, or last at a process's temperature, isn't tested here.", "the_layer_alone_in_rev-vdW-DF2": {"copies_by_their_bonds": {"C to 4 Mo; O to 1 Mo": 4, "C to 3 Mo; O to 2 Mo": 2, "C to 2 Mo; O to 1 Mo": 1, "C to 2 Mo": 1}}, "known_errors": ["Against 9 binding energies of H, O and small molecules on Ru, Rh and Ir, derived from measurements, the mean absolute error was 0.33 eV (29% of the mean size) in rev-vdW-DF2, 0.49 (43%) in r²SCAN+rVV10, 0.33 (29%) in optB88-vdW and 0.29 (25%) in RPBE. In rev-vdW-DF2, all of them were too strong. RPBE's error is mostly that of NH₃ and two alkanes, which it binds too weakly or not at all. In rev-vdW-DF2, 7 differences between them of over 0.2 eV (0.61 on average) were 25% off, and 100% had the right sign. So rev-vdW-DF2 missed our pass mark (0.2 eV and 25%, with differences under 50% off and 85% right in sign). Trends between faces are barely tested. No measured case had a halogen, a precursor or a large ligand, or was on Mo or a compound.", "In all 26 whole reactions that were checked against tabulated enthalpies (of metal halides, carbonyls and RuO₄), all four methods put the way from the gaseous precursor to the film too far uphill, by a mean 1.6 to 1.9 eV a molecule (47% to 57% of the mean size). Their spread doesn't show this error, and how it's shared among the steps is unknown.", "That check is of clean faces. Among spectators only two values were checked, water's binding among O on Ru and CO's barrier to burning among O on Rh (with 0.44 of a layer, against the measured 0.5), and the mean absolute error was 0.18 eV (20% of the mean size) in rev-vdW-DF2, 0.33 (37%) in r²SCAN+rVV10, 0.18 (21%) in optB88-vdW and 0.27 (30%) in RPBE. These are too few for a pass.", "A lower arrangement may exist. A fragment that is no step's reactant has seldom had such a start.", "Of 161 random states and tops on covered faces, a search twice as long from another seed found one lower by over 0.1 eV for 29 (18%), by 1.12 eV at most, and only a higher one for 25. It found one for 1 of the 2 that had none.", "In 14 random cases with no spin in the narrower cells, VASP's r²SCAN+rVV10 gave the saddles' heights over their two ends within 0.008 eV of this program's on average (1.0% of their mean size), and 0.04 eV at worst."], "search": "The learned potential PET-MAD relaxed 56 starts, and then 32 changes to the lowest. The starts brought the free molecule down onto the layer or into a hole in it, or took its poses from the clean face, so a lower form may lie behind a barrier. Some were set aside, as it broke up (9 starts). Another learned potential relaxed the lowest again. DFT relaxed 5 of the proposed structures.", "reaction": "MoO2Br2(g) → MoO2Br2*", "its_energy_eV": {"covered": {"rev-vdW-DF2": -4.53, "r²SCAN+rVV10": -4.87, "optB88-vdW": -4.66, "RPBE": -2.45, "range": "2.42 eV, 59% of their mean size (0.34 eV without RPBE)", "signs": "agree"}, "clean": {"rev-vdW-DF2": -6.47, "r²SCAN+rVV10": -7.16, "optB88-vdW": -6.38, "RPBE": -4.41}}, "rise_from_the_clean_face_eV": {"rev-vdW-DF2": 1.93, "r²SCAN+rVV10": 2.28, "optB88-vdW": 1.72, "RPBE": 1.96, "range": "0.56 eV, 28% of their mean size (0.56 eV without RPBE)", "signs": "agree"}, "entrance": "PET-MAD pressed the molecule through the layer onto the slab and lifted it off in several ways, and DFT relaxed only the highest point of the lowest one or two, with the height of its centre held and springs that keep its bonds from stretching far, which can raise it. A point whose layer then moved by over 0.8 Å is passed over, so the easiest way in may be lower. It lay 4.1 Å from the slab, and at -0.26 eV against the free molecule in rev-vdW-DF2. So no clear barrier over the gas was seen, but the potential may hide one further in.", "in_rev-vdW-DF2": {"bonded": "Mo to 5 Mo; Br to 1 Mo; Br to 2 Mo; O to 3 Mo; O to 2 Mo", "bonded_on_the_clean_face": "Mo to 6 Mo; Br to 3 Mo; Br to 1 Mo; O to 2 Mo (×2)", "bonds_to_the_slab_Å": {"Mo1–Mo(s)": [2.6, 2.64, 2.68, 3.09, 3.45], "Br2–Mo(s)": [2.65], "Br3–Mo(s)": [2.66, 2.71], "O4–Mo(s)": [2.07, 2.16, 2.2], "O5–Mo(s)": [2.02, 2.1]}, "own_bonds_Å": {"Mo1–Br2": 2.59, "Mo1–Br3": 2.6, "Mo1–O4": 2.04, "Mo1–O5": 1.98}, "bader_charge_e": -1.89, "bader_charges_e": {"Mo1": 1.07, "Br2": -0.42, "Br3": -0.4, "O4": -1.11, "O5": -1.04}, "work_function_eV": {"the_layer_alone": 5.71, "with_it": 5.74}, "wavenumbers_cm-1": "69 85 107 120 131 146 175 213 233 285 308 404 464 530 535", "to_the_nearest_spectators_Å": ["Br2–O(l) 3.09", "Br3–C(l) 3.09", "Br3–C(l) 3.25"], "structure_Å": "Mo1 0.00 0.00 0.67; Br2 0.72 -2.05 2.07; Br3 -2.25 0.01 1.97; O4 -0.61 1.86 0.10; O5 1.93 0.38 0.55; Mo(s) -1.70 1.12 -1.65; Mo(s) 0.23 -0.81 -1.83; Mo(s) 1.30 1.73 -0.92; Mo(s) -1.88 -1.57 -0.20; Mo(s) 0.15 -3.34 -0.17; Mo(s) -4.00 0.27 -0.02; Mo(s) -0.73 3.62 -0.99; Mo(s) 3.16 -0.17 -0.95; O(l) 3.13 -3.74 1.11; C(l) -5.22 0.70 1.52; C(l) -4.45 -2.24 1.18"}, "doubts": ["Some of these results are doubtful; see the notes after them."], "notes_on_the_results": {"doubts": ["On PET-MAD 9 of 56 starts of MoO2Br2* broke up, so it may split where it reaches the slab, as most of those starts put it in a ready hole in the layer. Its state is only the lowest that stayed whole.", "In rev-vdW-DF2 1 of 5 starts of MoO2Br2* on the clean face didn't stay as they were. The lowest of those became MoO2Br* + Br*, 0.12 eV below the given state, which may be short-lived.", "On PET-MAD 83 of 112 starts of MoO2Br2* on the clean face broke up, so it may split as it lands. Its state is only the lowest that stayed whole."]}, "run_times": ["a search for a fragment's layers with the learned potential PET-MAD (110 atoms): 4,876 s on 16 vCPUs (AMD EPYC).", "anneals by molecular dynamics, and relaxations with a learned potential, and not DFT (82 atoms): 76 s on one shared H100.", "relaxations with a learned potential, and not DFT, 2 runs (82 to 87 atoms): 2 s each on one shared H100.", "rev-vdW-DF2 relaxation of a slab in our DFT code, 10 runs (82 to 87 atoms): 141 to 801 s each on 16 vCPUs (AMD EPYC, Intel Xeon).", "rev-vdW-DF2 single point on a slab in our DFT code, with a search for lower electronic states, 6 runs (82 to 87 atoms): 44 to 1,202 s each on 16 vCPUs (AMD EPYC, Intel Xeon).", "a search for a fragment's poses with the learned potential PET-MAD (71 atoms): 907 s on 16 vCPUs (Intel Xeon).", "a search for a fragment's poses among spectators with the learned potential PET-MAD (87 atoms): 1,015 s on 16 vCPUs (Intel Xeon).", "r²SCAN+rVV10 single point on a slab in our DFT code, with a search for lower electronic states, 4 runs (82 to 87 atoms): 192 to 430 s each on 16 vCPUs (AMD EPYC, Intel Xeon).", "optB88-vdW single point on a slab in our DFT code, with a search for lower electronic states, 4 runs (82 to 87 atoms): 61 to 180 s each on 16 vCPUs (AMD EPYC, Intel Xeon).", "RPBE single point on a slab in our DFT code, with a search for lower electronic states, 4 runs (82 to 87 atoms): 50 to 189 s each on 16 vCPUs (AMD EPYC, Intel Xeon).", "rev-vdW-DF2 force constants of an adsorbate by finite differences in our DFT code (87 atoms): 386 s on 16 vCPUs (AMD EPYC).", "rev-vdW-DF2 relaxation with a molecule's height held in our DFT code, with the learned potential PET-MAD choosing the steps, 2 runs (87 atoms): 561 to 658 s each on 16 vCPUs (Intel Xeon)."]}